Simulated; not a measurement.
{"formula": "ThReBr", "space_group": "P-3m1", "property": "Bader charges", "method": {"name": "r²SCAN+rVV10, with Bader's analysis of the density", "program": "our DFT code", "known_error": "In our tests on over 100 crystals, our DFT code's and VASP's mean charges of an element differed by 0.01 e in the median, and by about 0.3 e at most, in perchlorates, where our DFT code's match a calculation with all the electrons."}, "notes": ["A Bader charge is not an oxidation state: in a salt it's usually smaller, and in an alloy it also counts how the atoms share the space.", "Our own script averages the atoms' charges, and gives any maximum of the density on a bond between two like atoms of a non-metal or metalloid to those atoms.", "Electrons between the atoms, as in an electride, count as an atom's unless the density has a maximum there.", "The values leave out spin–orbit coupling."], "values": {"mean_charges_e": {"Th": 1.85, "Re": -1.14, "Br": -0.71}, "mean_basin_volumes_Å3": {"Th": 23.2, "Re": 23.6, "Br": 37.7}}, "structure": {"cell": {"a": 4.184, "c": 11.17}, "sites": [["Th", "2c", 0, 0, 0.1861], ["Re", "2d", "1/3", "2/3", 0.0271], ["Br", "2d", "1/3", "2/3", 0.6353]], "relaxed_in": "r²SCAN+rVV10", "starting_structure": "a calculated one from the Alexandria database"}, "ground_state": {"method": "r²SCAN+rVV10", "program": "our DFT code", "energy_above_hull_meV_per_atom": 0, "magnetic_order": "none"}, "notes_on_the_results": {"notes": ["The remaining notes are on the crystal's structure and ground state.", "The crystal's relaxation began in space group C2/m with 6 atoms in the primitive cell, and ended within 0.03 Å of the higher symmetry of space group P-3m1."]}, "run_times": {"this_property": ["Our DFT code, r²SCAN+rVV10 single point with Bader charges (6 atoms, 576 k-points): 15 s on 16 vCPUs (Intel Xeon)."]}}